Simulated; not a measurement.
{"formula": "Cm(CN2)Cl", "space_group": "P2_1/m", "property": "relaxed structure and formation energy", "method": {"name": "r²SCAN", "program": "dft", "known_error": "On compounds of Pa to Cm in our tests, with or without rVV10, it missed over 50 measured formation enthalpies by 0.07 to 0.08 eV per atom and 147 volumes by 2.2% on average."}, "notes": ["DFT took every step of the relaxation. No distortion of lower symmetry was looked for, except any that an order of spins or orbitals brings, so the crystal may be unstable against one.", "The values with spin–orbit coupling rest on a further run, with no atom moved and the spins started along c. All the others leave it out. With Pa to Cm we haven't tested the coupling's effect on the formation energy against measurement, and it can differ much between functionals and between programs.", "The hull is built from a list of measured and predicted phases of these elements, in the same method. Most of those were relaxed by a learned potential and then loosely by DFT, which in a few left the potential's cell as it was.", "In our tests the cohesive energies of Th to Cm missed by up to 1 eV per atom.", "The density takes Cm's mass number as 247.", "A label such as N1 counts that element's sites, in the structure's order.", "Our list of phases has no other structure of this formula, so none was compared.", "Nearly all the compounds of Cm from which the hull is built are copies of like elements' compounds, so a missing competing phase is likelier than usual.", "Curium has no stable isotope, so this crystal is radioactive.", "Its gap is called direct or indirect in the zone of the magnetic cell, which is twice as large as the crystal's primitive cell and folds its bands.", "The gap in r²SCAN is typically 20 to 30% too narrow, by our tests.", "With spin–orbit coupling a gap in r²SCAN is usually too narrow, so it needn't be nearer the real one than the gap without.", "r²SCAN can choose the wrong magnetic order, or give one to a crystal that really has none."], "values": {"formation_energy_eV_per_atom": -1.31, "energy_above_hull_meV_per_atom": 0, "cohesive_energy_eV_per_atom": 5.76, "band_gap_eV": 3.33, "gap_is_direct": false, "least_direct_gap_eV": 3.41, "density_g_per_cm3": 7.13, "volume_Å3_per_atom": 15.02, "magnetic_order": "antiferromagnetic", "kind_of_order_is_decided_in_this_method": true, "net_moment_μB_per_formula_unit": 0.0, "formation_energy_with_spin_orbit_eV_per_atom": -1.293, "band_gap_with_spin_orbit_eV": 3.11, "dimensions_of_bonding": 3, "is_polar": false, "nearest_neighbours_Å": {"C–N": 1.21, "Cm–N": 2.48, "Cm–Cl": 2.94}, "neighbours": {"Cm": "5 N (2 at 2.48, 2 at 2.54 and 1 at 2.60 Å) and 4 Cl (2 at 2.94, 1 at 3.02 and 1 at 3.26 Å)", "C": "2 N at 1.21 and 1.24 Å (179° apart)", "N1": "1 C at 1.24 Å and 3 Cm (2 at 2.54 and 1 at 2.60 Å)", "N2": "1 C at 1.21 Å and 2 Cm at 2.48 Å", "Cl": "4 Cm (2 at 2.94, 1 at 3.02 and 1 at 3.26 Å)"}, "shortest_distances_of_other_pairs_Å": {"Cm–C": 3.12, "Cm–Cm": 3.84}, "lowest_mixture_of_other_formulas": [{"formula": "Cm2(CN2)3", "space_group": "C2/m", "share_of_atoms": 0.733, "formation_energy_eV_per_atom": -0.823, "structure_is_by_analogy": true}, {"formula": "CmCl3", "space_group": "P6_3/m", "share_of_atoms": 0.267, "formation_energy_eV_per_atom": -2.553}], "energy_above_that_mixture_meV_per_atom": -26}, "structure": {"cell": {"a": 5.317, "b": 3.841, "c": 7.459, "beta": 99.5}, "sites": [["Cm", "2e", 0.1695, 0.25, 0.2358], ["C", "2e", 0.3493, 0.25, 0.8588], ["N", "2e", 0.1244, 0.25, 0.8836], ["N", "2e", 0.5703, 0.25, 0.8385], ["Cl", "2e", 0.7483, 0.25, 0.4621]], "relaxed_in": "r²SCAN", "before_relaxation": {"source": "a guess, made by putting other elements into another crystal's structure, with its cell estimated from like compounds, by learned potentials and a fit to DFT's volumes", "space_group": "P2_1/m", "cell": {"a": 5.239, "b": 3.949, "c": 7.472, "beta": 100.38}, "sites": [["Cm", "2e", 0.1755, 0.25, 0.2355], ["C", "2e", 0.347, 0.25, 0.8583], ["N", "2e", 0.1203, 0.25, 0.8823], ["N", "2e", 0.5701, 0.25, 0.8388], ["Cl", "2e", 0.7449, 0.25, 0.4592]]}}, "notes_on_the_results": {"notes": ["Through its 5 N and 4 Cl, Cm shares faces with 2 Cm, edges with 6 Cm, and corners with 2 Cm. That count leaves out C.", "The formation energy is relative to antiferromagnetic distorted double hcp Cm, graphite, N₂ molecules and Cl₂ molecules.", "The relaxed crystal is itself among the listed phases, one built by analogy with a form of LaCN₂Cl."]}, "run_times": {"relaxation_and_ground_state": ["r²SCAN single point, 15 runs (spin-polarised): from 20 s (10 atoms, 60 k-points, light settings) to 35 s (20 atoms, 30 k-points, light settings) on 4 vCPUs (Intel Xeon), summing to 6.6 min.", "r²SCAN single point, 7 runs (spin-polarised): from 6 s (20 atoms, 36 k-points, light settings) to 43 s (20 atoms, 144 k-points) on 16 vCPUs, summing to 2.3 min.", "r²SCAN relaxation (10 atoms, 60 k-points, spin-polarised, 10 steps): 66 s on 16 vCPUs (Intel Xeon).", "r²SCAN single point with band energies, 4 runs (20 atoms, spin-polarised): from 18 s (24 k-points, bands at 14 k-points) to 69 s (144 k-points, bands at 132 k-points) on 16 vCPUs (Intel Xeon), summing to 3.6 min.", "r²SCAN+SOC single point with band energies, 2 runs (20 atoms, 24 k-points): 2.1 min (bands at 14 k-points) and 20 min (with a search for the band edges over many further k-points) on 16 vCPUs (Intel Xeon).", "Together these used 8.2 vCPU-hours."]}}